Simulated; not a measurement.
{"formula": "Ca3CuAg2", "space_group": "Pnma", "property": "electric field gradients and quadrupole couplings", "method": {"name": "r²SCAN", "program": "dft", "known_error": "In our tests on 74 crystals, 83 quadrupole couplings of various elements lay typically 10% from the measured ones, and within 25% four times in five, though small ones can be far off."}, "notes": ["The gradients are for atoms at rest. Vzz is the tensor's principal value of largest size. A coupling is the size of eQVzz/h, for the isotope's tabulated quadrupole moment Q (Stone, IAEA, INDC(NDS)-0833, 2021). A site's number counts its element's sites in the structure's order."], "caution": "Some of these results are doubtful; see the notes after them.", "structure": {"cell": {"a": 12.038, "b": 4.377, "c": 11.881}, "sites": [["Ca", "4c", 0.0496, 0.25, 0.127], ["Ca", "4c", 0.2192, 0.25, 0.8007], ["Ca", "4c", 0.3816, 0.25, 0.0589], ["Cu", "4c", 0.1243, 0.25, 0.3739], ["Ag", "4c", 0.3027, 0.25, 0.4996], ["Ag", "4c", 0.4802, 0.25, 0.8141]], "relaxed_in": "r²SCAN", "starting_structure": "a calculated one from the Alexandria database"}, "values": {"sites": {"Ca1": {"Vzz_1e21_V_per_m2": 0.96, "asymmetry": 0.89, "isotope": "43Ca", "quadrupole_coupling_size_MHz": 0.951, "highest_NQR_line_MHz": 0.186}, "Ca2": {"Vzz_1e21_V_per_m2": 1.31, "asymmetry": 0.8, "isotope": "43Ca", "quadrupole_coupling_size_MHz": 1.29, "highest_NQR_line_MHz": 0.258}, "Ca3": {"Vzz_1e21_V_per_m2": 1.54, "asymmetry": 0.14, "isotope": "43Ca", "quadrupole_coupling_size_MHz": 1.52, "highest_NQR_line_MHz": 0.325}, "Cu": {"Vzz_1e21_V_per_m2": 3.96, "asymmetry": 0.13, "Vzz_axis": "at 87° to its shortest bond (to Ag)", "isotope": "63Cu", "quadrupole_coupling_size_MHz": 21.1, "highest_NQR_line_MHz": 10.6}, "Ag1": {"Vzz_1e21_V_per_m2": -5.13, "asymmetry": 0.56}, "Ag2": {"Vzz_1e21_V_per_m2": 6.59, "asymmetry": 0.79}}}, "ground_state": {"method": "r²SCAN", "program": "dft", "energy_above_hull_meV_per_atom": 17, "magnetic_order": "none"}, "notes_on_the_results": {"notes": ["Among the atoms of Cu, Vzz lies along 2 different directions.", "By Löwdin's projections, Cu's d orbitals hold 9.80 electrons, and dxy + dx²−y² − (dxz + dyz)/2 − dz² is 0.00, with z along the axis of Vzz. These counts move charge from anions to cations, so they compare only between sites with like neighbours, and to about 0.03 electron. A positive imbalance makes Vzz more positive, but uneven p orbitals, which aren't counted, often outweigh it.", "At Ca1, Ca2, Ca3, Ag1 and Ag2, a coarser mesh of k-points may change the gradient by up to a quarter, or by 0.04 × 10²¹ V/m² where it is small.", "Where the asymmetry is near 1, Vzz's sign and axis say little."]}, "run_times": {"this_property": ["r²SCAN single point with electric field gradients, 2 runs (24 atoms): 33 s (144 k-points) and 70 s (320 k-points) on 16 vCPUs (Intel Xeon).", "r²SCAN single point (24 atoms, 144 k-points): 91 s on 16 vCPUs (Intel Xeon).", "Together these used 52 vCPU-minutes."]}}